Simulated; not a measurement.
{"formula": "CuTeSe4", "space_group": "P2/c", "property": "optical response and colour of a metal", "method": {"name": "r²SCAN+rVV10", "program": "dft", "known_error": "In our tests on 21 metals, its reflectance near 633 nm missed the measured one by 4 percentage points in the median, but by 19 to 28 in copper, TiN and AuAl₂, and in an earlier test by 38 in VN."}, "notes": ["The spectrum is that of independent particles, without local fields or spin–orbit coupling. The free electrons' damping isn't calculated, but taken as 0.1 eV. The transitions between bands are smeared by 0.1 eV, and their lifetimes, which would smooth peaks and dips, are left out.", "A reflectance is a flat surface's at normal incidence, and the colour is that of its mirror reflection in daylight. They and ε are means over polarisations. The film is free-standing and has that mean ε, and the sunlight is AM1.5G. The sphere is far smaller than the wavelength, and a value for a range is a mean over photon energy.", "The lowest plasmon is taken as the first energy at which ε₁ rises through zero with an ε₂ under 2, or under 5 if that zero is sharp. The strongest peak of energy loss can lie far higher. Over 8 eV ε₁ often grazes zero, so the plasmon can be many eV wide, and another zero could have counted. Its energy hasn't been tested against measurement."], "values": {"unscreened_plasma_energy_of_free_electrons_eV": 1.89, "least_unscreened_plasma_energy_over_polarisations_eV": 1.67, "polarisation_of_plasmon_and_onset": "in the direction in which the crystal conducts best", "lowest_plasmon_eV": 19.14, "interband_onset_eV": null, "reflectance_percent": {"450 nm": 43, "550 nm": 44, "633 nm": 46, "650 nm": 46}, "permittivity_at_633_nm": {"ε1": 3.1, "ε2": 19}, "interband_ε2": {"0.5 eV": 28, "0.75 eV": 15, "1 eV": 9.5, "1.25 eV": 16, "1.5 eV": 18, "2 eV": 18, "3 eV": 10, "5 eV": 5.5}, "colour_CIELAB": {"L*": 73, "a*": 0, "b*": 2, "C*": 2}, "sunlight_absorbed_by_an_opaque_piece_percent": 53, "daylight_through_a_10_nm_film_percent": 28, "width_of_hyperbolic_range_eV": 0.0, "absorption_of_a_small_sphere_in_water_um2_per_um3": {"400 to 700 nm": 17, "700 to 1350 nm": 6.6}, "mean_interband_ε2_from_800_to_2500_nm": 16}, "structure": {"cell": {"a": 5.216, "b": 7.686, "c": 8.012, "beta": 108.9}, "sites": [["Cu", "2e", 0, 0.2449, 0.25], ["Te", "2f", 0.5, 0.7122, 0.25], ["Se", "4g", 0.1964, 0.4235, 0.0806], ["Se", "4g", 0.2141, 0.0467, 0.4859]], "relaxed_in": "r²SCAN+rVV10", "starting_structure": "a calculated one from the Alexandria database"}, "ground_state": {"method": "r²SCAN+rVV10", "program": "dft", "energy_above_hull_meV_per_atom": 120, "magnetic_order": "none"}, "notes_on_the_results": {"notes": ["The free electrons' plasma energy is 1.89 eV (2.2 at 35° from c, 1.7 at 54° from a and 1.7 along b). The plasmon is given for light polarised in the direction in which the crystal conducts best. That polarisation's ε₁ first rises through zero at 0.99 eV, but with an ε₂ of 7.0 that is too damped to count as a plasmon. The lowest zero that is sharp, or has little loss, is the plasmon at 19.14 eV.", "Up to 8 eV, the mean ε₂ of the transitions between bands has local peaks of 22 at 1.8 eV and 6.5 at 5.3 eV. For light polarised in the direction in which the crystal conducts best, the ε₂ of the transitions between bands is already over 1 at 0.3 eV, the lowest energy that is looked at, so no onset is given. A clear window, in which it stays under 1 just above the plasmon, is looked for only where the plasmon lies under 5 eV.", "At 633 nm, by axis, ε is 1.3 + 23i at 42° from c, 2.9 + 9.3i at 23° from a and 5.0 + 23i along b. Depending on the polarisation, the reflectance runs from 27 to 57%, a contrast of 30 points.", "The absorption of a small sphere of it in water has no strong, clear peak between 0.5 and 5 eV, but rises to 52 μm² per μm³ by 5 eV. The sphere's plasmon needs ε₁ near −3.5 and a small ε₂.", "From 2.37 eV to 8 eV, the highest that is looked at, ε₁ is negative for one polarisation and positive for another, and that is the widest of several such stretches. But to count as hyperbolic it has to be larger in size than ε₂ in both, and no such range is 0.05 eV wide. Within that stretch it comes nearest at 3.64 eV, where ε is −4.0 + 9.0i at 32° from a and 2.4 + 4.5i at 13° from c."]}, "run_times": {"this_property": ["r²SCAN+rVV10 single point with independent-particle optics (12 atoms, 192 k-points, 96-point k-mesh for the optics, 184 bands, k·p interpolation between the k-points): 54 s on 16 vCPUs (AMD EPYC)."]}}